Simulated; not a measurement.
{"formula": "C18H24N4O8S2", "space_group": "P-1", "property": "spin–orbit splittings at the band edges", "method": {"name": "r²SCAN with spin–orbit coupling", "program": "dft", "known_error": "In our tests on 11 semiconductors with no atom heavier than tellurium, r²SCAN's split-off energies were typically 5% under the measured ones (in Carrier and Wei, arXiv:cond-mat/0403409), while its gaps are usually too narrow, and its spin splittings have had only one test against measurement (Sakano et al., arXiv:1205.3005)."}, "notes": ["The bands, and so the gap, were made self-consistent with spin–orbit coupling, with no atom moved.", "The crystal has an inversion, which with time reversal keeps every level twofold, so no band's spins are split.", "Coordinates of k are in the reciprocal axes of the conventional cell.", "The remaining notes are on the crystal's structure and ground state.", "In a crystal of molecules, the gap in r²SCAN+rVV10 was typically 35 to 45% narrower than by G₀W₀ in our tests."], "values": {"r²SCAN_gap_without_the_coupling_eV": 3.36, "r²SCAN_gap_with_the_coupling_eV": 3.36, "valence_top_at": "near k = (0.08, −0.08, 0.33)", "conduction_bottom_at": "zone-boundary point k = (0.5, 0, 0.5)", "valence_spin_splitting_meV": 0, "valence_spin_splitting_coefficient_α_eV_Å": 0, "conduction_spin_splitting_meV": 0, "conduction_spin_splitting_coefficient_α_eV_Å": 0}, "structure": {"cell": {"a": 7.294, "b": 7.917, "c": 9.672, "alpha": 75.25, "beta": 75.66, "gamma": 82.45}, "sites": [["C", "2i", 0.0517, 0.4413, 0.4559], ["C", "2i", 0.0453, 0.7394, 0.1135], ["C", "2i", 0.0372, 0.7049, 0.5498], ["C", "2i", 0.1046, 0.3817, 0.8547], ["C", "2i", 0.1961, 0.9656, 0.1131], ["C", "2i", 0.2402, 0.4792, 0.3767], ["C", "2i", 0.22, 0.7342, 0.474], ["C", "2i", 0.3133, 0.8719, 0.022], ["C", "2i", 0.3225, 0.621, 0.3865], ["H", "2i", 0.0404, 0.2061, 0.3841], ["H", "2i", 0.0918, 0.0848, 0.7597], ["H", "2i", 0.042, 0.5156, 0.8462], ["H", "2i", 0.1846, 0.3496, 0.9408], ["H", "2i", 0.2032, 0.3727, 0.7517], ["H", "2i", 0.2152, 0.0833, 0.1434], ["H", "2i", 0.2752, 0.6397, 0.9664], ["H", "2i", 0.3246, 0.1201, 0.5482], ["H", "2i", 0.2863, 0.846, 0.4799], ["H", "2i", 0.4015, 0.9792, 0.6668], ["H", "2i", 0.4552, 0.8887, -0.0432], ["H", "2i", 0.4658, 0.6462, 0.3253], ["O", "2i", 0.2669, 0.344, 0.1515], ["O", "2i", 0.3043, 0.0757, 0.6543], ["O", "2i", 0.394, 0.1681, 0.355], ["O", "2i", 0.443, 0.5786, 0.8043], ["N", "2i", 0.0313, 0.881, 0.1676], ["N", "2i", 0.2169, 0.7332, 0.024], ["S", "2i", 0.3754, 0.345, 0.2594]], "relaxed_in": "r²SCAN+rVV10", "starting_structure": "a measured one from the Crystallography Open Database"}, "ground_state": {"method": "r²SCAN+rVV10", "program": "dft", "energy_above_hull_meV_per_atom": 163, "magnetic_order": "none"}, "notes_on_the_results": {"notes": ["Without the coupling, neither edge is a threefold level that lies clear of the other bands, so no split-off energy is given."]}, "run_times": {"this_property": ["r²SCAN single point, 2 runs (56 atoms): 9 s (24 k-points) and 12 s (75 k-points) on 16 vCPUs (AMD EPYC).", "r²SCAN single point with band energies, 2 runs (56 atoms, 24 k-points): 18 s (bands at 46 k-points) and 24 s (bands at 86 k-points) on 16 vCPUs (AMD EPYC).", "r²SCAN+SOC single point with band energies (56 atoms, 24 k-points, with a search for the band edges over many further k-points): 27 s on 16 vCPUs (AMD EPYC).", "Together these used 24 vCPU-minutes."]}}